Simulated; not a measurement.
{"formula": "MnAg2Au", "space_group": "I4/mmm", "property": "magnetic ground state among collinear orders", "method": {"name": "r²SCAN", "program": "dft", "known_error": "On metals of V to Ni other than oxides and halides in our tests, it told rightly whether a magnet has a net moment or is an antiferromagnet in 82 of 96, made strong magnets' net moments 14% too large on average, and gave moments to 13 of 22 that have no magnetic order. Its competing phases and elements may have used any of our builds. Put on one zero, their energies agreed within 0.13 meV per atom in nine of ten, but about one magnetic run in fifty ended in another state."}, "notes": ["The moments are spins alone, and a site's is that within a sphere whose radius is about 0.4 of its atom's shortest bond.", "The values with spin–orbit coupling rest on a further run, with no atom moved and the spins started along c. All the others leave it out.", "Plain r²SCAN's moments in the antiferromagnetic metals that we tested were about right where the measured ones are large, but 1 to 2 μB too high where those are about 2 μB or less. Plain r²SCAN also gives moments, small or large, to many metals that have no magnetic order."], "caution": "Some of these results are doubtful; see the notes after them.", "structure": {"cell": {"a": 3.995, "c": 8.466}, "sites": [["Mn", "2a", 0, 0, 0], ["Ag", "4d", 0, 0.5, 0.25], ["Au", "2b", 0, 0, 0.5]], "relaxed_in": "r²SCAN", "starting_structure": "a calculated one from the Alexandria database"}, "values": {"magnetic_order": "antiferromagnetic", "kind_of_order_is_decided_in_this_method": true, "net_moment_μB_per_formula_unit": 0.0, "site_moments_μB": {"Mn": [4.33, -4.33], "Au": [0.06, -0.06, 0.0]}, "with_spin_orbit": {"sizes_of_spin_moments_μB": {"Mn": 4.32}}, "without_it_on_the_same_k_points": {"sizes_of_spin_moments_μB": {"Mn": 4.32}}, "list_of_orders": [{"order": "parallel spins", "energy_meV_per_magnetic_atom": 0}, {"order": "the ground state's order (spins opposed in 1/4 of the Mn–Mn pairs at 3.99 Å and 1/4 at 5.09 Å)", "energy_meV_per_magnetic_atom": 4.6}, {"order": "spins opposed in half of the Mn–Mn pairs at 3.99 Å and half at 5.09 Å", "energy_meV_per_magnetic_atom": 15.5}, {"order": "spins opposed in all of the Mn–Mn pairs at 3.99 Å and half at 5.09 Å", "energy_meV_per_magnetic_atom": 92}]}, "ground_state": {"method": "r²SCAN", "program": "dft", "energy_above_hull_meV_per_atom": 71}, "notes_on_the_results": {"notes": ["By their coarse meshes of k-points, the list's energies can be several meV off.", "Spins are opposed in 1/4 of the Mn–Mn pairs at 4.00 Å and in 1/4 at 5.09 Å. The spins form (101) layers 3.6 Å apart, two up and two down.", "This is the lowest state found from five collinear starts. The list's distances and energies, per Mn, are from rougher runs with fewer k-points, on the structure relaxed from parallel spins. With the two compared states relaxed and with the full k-points, this state lies 8.9 meV per Mn below parallel spins. The list leaves out further states, from +92 up.", "By our own fit to the orders' energies, the couplings compete. So a non-collinear order, which this search leaves out, may be lower.", "In its magnetic order, a distortion strains the crystal by up to 0.2%, which is averaged out in the structure that is given."]}}